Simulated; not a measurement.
{"formula": "SnO", "space_group": "P2_12_12_1", "property": "piezoelectric response", "method": {"name": "r²SCAN, from the Berry phases and stresses of strained cells, the Born charges and the vibrations at Γ, at 0 K", "program": "dft", "known_error": "In our tests of r²SCAN on three crystals like wurtzite, d₃₃ was 2 to 20% from the measured one, and a soft crystal's coefficients, or those whose electrons' and atoms' parts largely cancel, can be much further off."}, "notes": ["The coefficients are the independent ones of one domain, in Voigt's notation, with x along a and y in the plane of a and b. e is for a held strain, and d for a free crystal. Both change sign in the inverted crystal.", "The values leave out spin–orbit coupling."], "caution": "The crystal's structure or ground state is in some doubt; see the notes after the results.", "structure": {"cell": {"a": 4.979, "b": 5.519, "c": 11.438}, "sites": [["Sn", "4a", 0.148, 0.0026, 0.4841], ["Sn", "4a", 0.2106, 0.6855, 0.7511], ["O", "4a", 0.0111, 0.0465, 0.3088], ["O", "4a", 0.1931, 0.6537, 0.9376]], "relaxed_in": "r²SCAN", "starting_structure": "a calculated one from the Alexandria database"}, "values": {"largest_longitudinal_e_C_per_m2": 0.27, "largest_longitudinal_d_pC_per_N": 10.9, "largest_shear_d_pC_per_N": 43.6, "size_of_hydrostatic_d_pC_per_N": 0.0, "largest_longitudinal_g_mV_m_per_N": 92.6, "largest_thickness_coupling_k2_percent": 1.2, "largest_shear_thickness_coupling_k2_percent": 5.0, "largest_clamped_film_e31f_C_per_m2": 0.4, "largest_harvesting_figure_GPa": 1.3, "e_C_per_m2": {"e14": -0.19, "e25": -0.38, "e36": -0.12}, "d_pC_per_N": {"d14": -9.0, "d25": -43.6, "d36": -4.3}, "elastic_constants_GPa": {"C11": 39.2, "C12": 13.5, "C13": 18.8, "C22": 35.0, "C23": 20.1, "C33": 50.6, "C44": 20.9, "C55": 8.7, "C66": 27.9}}, "ground_state": {"method": "r²SCAN", "program": "dft", "energy_above_hull_meV_per_atom": 111, "magnetic_order": "none"}, "notes_on_the_results": {"notes": ["The longitudinal e is largest in size along (x, y, z) = (0.58, 0.58, 0.58), at −0.27 C/m². Of that, −0.19 comes from the electrons with the atoms held, and −0.08 from the atoms' shifts, to which the vibration at 492 cm⁻¹ (93% O, by kinetic energy) gives −0.09.", "A plate's most nearly longitudinal thickness vibration has a coupling k² of up to 1.2%, with the plate's normal along (x, y, z) = (0.60, 0.55, 0.58). Along it, the static permittivity with the cell held is 12.7, and the stiffness against stretching is 51 GPa. A shear thickness vibration's k² is up to 5.0%, with the normal along (x, y, z) = (0.80, 0.60, 0.00). Its motion is along (x, y, z) = (0.00, 0.00, 1.00), with an e of 0.27 C/m² in size and a stiffness at zero field of 13.2 GPa. The static permittivity along that normal is 12.2.", "In a film that its substrate holds in the plane, the transverse coefficient e₃₁,f, which is the charge on its faces for a stretch in the plane, is up to 0.40 C/m² in size, with the film's normal along (x, y, z) = (0.46, 0.75, 0.47). With that normal, e₃₁,f is +0.40 C/m² for a stretch along (x, y, z) = (−0.68, −0.05, 0.73), against −0.05 for one across that. Of the +0.40, +0.25 comes from the electrons with the atoms held, and +0.15 from the atoms' shifts, to which the vibration at 492 cm⁻¹ (93% O, by kinetic energy) gives +0.21. The harvesting figure e₃₁,f²/ε is up to 1.3 GPa, with the normal along (x, y, z) = (0.49, 0.73, 0.48), where the film's relative permittivity is 13.5.", "In size, the largest longitudinal d is 10.9 pC/N, along (x, y, z) = (0.58, 0.58, 0.58). The largest voltage coefficient g of a plate with electrodes on its faces, which is d over the free crystal's permittivity, both along its normal, is 92.6 mV m/N, along (x, y, z) = (0.61, 0.54, 0.58). The largest shear coefficient of any cut is 43.6 pC/N in size, with the field along b, and the shear in the plane normal to the field. The crystal isn't polar, so an equal pressure on all sides gives no polarisation.", "The remaining notes are on the crystal's structure and ground state.", "Another structure of this formula, a measured one (COD 1100021) in space group P4/nmm, lies 71 meV per atom below the crystal.", "At its size, the gap in r²SCAN is typically 20 to 40% too narrow, by our tests, and can be under half the real one."]}, "run_times": {"this_property": ["r²SCAN DFPT Γ-point phonons, permittivity and Born charges with their ground state (16 atoms, 80 k-points, 288-point k-mesh for the density and further k-points of its own for the field's response): 4.7 min on 16 vCPUs (Intel Xeon).", "r²SCAN single point with Berry-phase polarisation, 7 runs (16 atoms, 288 k-points): 24 to 54 s each on 16 vCPUs (Intel Xeon), summing to 4.2 min.", "Together these used 2.4 vCPU-hours."]}}